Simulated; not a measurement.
{"film": "amorphous In–Ga–Zn oxide (In:Ga:Zn = 3:2:1)", "defect": "one added H", "method": "Plane-wave PAW DFT in VASP 6.6.1, with the potentials In_d, Ga_d_GW, Zn, O and H, at 450 eV, in a periodic amorphous cell of about 72 metal atoms, made self-consistent at the one k-point (¼, ¼, ¼). Each run begins with a rough one in PBEsol, which in a charged cell gives a BRMIX warning, as it starts from neutral atoms. Every run is a single point at a structure that r²SCAN relaxed in our DFT code, in a cell that a learned potential had quenched. A defect's structure is a minimum from a search about one site. It needn't be the lowest there, nor its charge the stable one. The cell has one defect for about 100 O, and a uniform background cancels any charge. Its O are matched to the perfect film's by the least movement, which also names any vacant site, and a distance from the defect is from the nearest of that site and its H. r²SCAN and LAK are meta-GGAs, and HSE06 is a screened hybrid. A shift is a core electron's binding energy, as XPS sees it, less its element's mean in the perfect cell. An initial-state shift has no hole, and is that of the depth of r²SCAN's 1s level, for the metals too. A shift with the hole comes from the cost in total energy of taking an electron from one atom's O 1s, In 3d, Ga 2p or Zn 2p shell and out of the cell, while the valence electrons relax, without spin, and the atoms and the other core electrons are held. That cost less the 1s level's depth is set against its mean over eight O, or two atoms of that metal, drawn at random from the perfect cell, and the difference is added to the initial-state shift. A defect's cell is aligned with the perfect one on the levels of the half of the atoms that lie furthest from the defect. The atoms described are any hydroxyl's O, the nearest metal to any H on metal and, where electrons are trapped, the nearby metal or pair of metals whose spheres gain most s electrons in r²SCAN. Beside an H, those must also match the metals that hold the electrons in our DFT code. If that leaves no O or no metal, the most changed one is added, which is that within 4 Å whose 1s level the defect moves most, up or down. In, Ga and Zn count as bonded to O within 2.65, 2.35 and 2.5 Å, and to H within 2.45, 2.2 and 2.25, and H to O within 1.3.", "film's_making": "The film is modelled by 8 cubic, periodic and stoichiometric cells of 174 atoms, with no surface and no hydrogen of their own. A learned potential cooled each from a melt, at 10 K/ps from 1,900 to 700 K, at no pressure. r²SCAN relaxed the cells to zero pressure, though a cube keeps a shear stress of about 1 GPa, and aged them: it put a vacancy (neutral, and +2) or a proton at each O, or a hydride beside each metal atom, relaxed, undid that and relaxed again, and kept any form that was over 0.04 eV lower with no O–O or metal–metal bond. A wider search can still find lower ones. A sputtered or ALD film isn't made so, and its structure may differ.", "known_errors": "An initial-state shift can have the wrong sign beside a defect: in our first 450 or so defects, r²SCAN's hole added 0.4 to 1.0 eV at a hydroxyl, and took 0.3 to 1.0 eV from a metal with trapped electrons, 0.2 ± 0.1 from a hydride's metal and 0.1 ± 0.2 from an O beside a vacancy. Beside a charged defect that was alone, with no free carriers, the shifts would be roughly 0.2 eV higher for each positive charge and lower for each negative one, which can be 100% of them, and that isn't added. The few drawn atoms leave the zero of the shifts with a hole unsure by about 0.04 eV, or 8% of a shift of 0.5 eV. In five defects' cells, a cutoff of 600 eV or four k-points moved r²SCAN's shifts by at most 0.01 eV, or 2% of their mean size. Between gases, such shifts were within about 5% of those of PySCF with all electrons, though each metal had only two or three gases. No larger cell was tried, and no second code has repeated a film.", "lab_check": "Against hydroxyls' measured O 1s shifts in eight crystalline hydroxides and oxyhydroxides, r²SCAN's were 14% (0.16 eV) off on average, mostly too small, which passes our bar of 25%. LAK's and HSE06's were 12% off. In amorphous InGaZnO₄, ZnGa₂O₄ and ZnAl₂O₄, seven separations of O 1s from a metal's line, less the same in that metal's own oxide, were 92% (0.23 eV) off in r²SCAN, which misses that bar, though the sources themselves scatter by 0.1 to 0.3 eV. The shifts of metal–metal bonds in GaSe and InSe had the right sign and were 33% too small, but are too few for a test. No shift at a vacancy or a hydride was checked.", "series": "XPS shifts: added H atoms in amorphous In–Ga–Zn oxide (In:Ga:Zn = 3:2:1)", "cell": {"name": "cell 7, site 111", "atoms_with_no_defect": "In36 Ga24 Zn12 O102", "side_Å": 13.07, "film's_density_g/cm³": 6.15}, "charge": "−1", "hydrogen_is": "H on metal", "atoms_within_4_Å_of_the_defect_or_described_below,_by_their_numbers_in_this_cell,_xyz_in_Å": "H 174: 0.00 0.00 0.00; In 28: 0.64 -1.49 -0.78; Ga 50: 2.02 1.21 -0.31; O 108: 1.56 0.45 -1.89; O 142: -1.02 -2.27 0.51; O 151: 1.72 1.13 1.51; O 153: -1.19 -1.30 -2.29; Ga 39: 0.10 1.62 2.44; In 19: -2.61 -1.15 -0.68; Zn 60: -0.11 0.21 -2.95; O 141: -0.59 -0.09 2.92; O 83: 2.68 -1.47 0.08; O 111: -2.96 -0.02 1.02; Ga 38: -2.79 1.73 0.45; O 91: -1.64 2.87 -0.43; In 0: -0.58 -2.13 2.68; O 156: -3.15 0.92 -1.44; O 163: -1.88 2.09 2.25; O 85: 1.83 3.00 -0.83; O 131: 1.43 -2.77 -2.16", "about_this_form": ["This form came from a search for H on metal, which usually isn't the lowest at this charge: in r²SCAN a hydroxyl beside a metal–metal bond is often lower."], "atoms": [{"line": "O 1s of atom 142", "is": "the most changed O within 4 Å", "neighbours_(and_how_many_O_each_metal_has)": "Ga at 1.87 Å (5 O), In at 2.22 Å (6 O), In at 2.24 Å (5 O), In at 2.28 Å (5 O)", "from_the_defect_Å": 2.54, "in_the_perfect_film": "Ga at 1.92 Å (5 O), In at 2.07 Å (5 O), In at 2.23 Å (6 O), In at 2.43 Å (6 O)", "moved_from_there_Å": 0.14, "initial-state_shift_in_r²SCAN_eV": 0.3, "of_which_the_change_from_the_perfect_film_eV": -0.34, "shift_with_the_hole_eV": {"r²SCAN": 0.19, "LAK": 0.19, "HSE06": 0.2}}, {"line": "In 3d of atom 28", "is": "the nearest metal to an H on metal", "neighbours": "O at 2.05, 2.22, 2.24, 2.38 and 2.42 Å; H at 1.80 Å; nearest metal Zn at 2.86 Å", "from_the_defect_Å": 1.8, "in_the_perfect_film": "O at 2.02, 2.06, 2.07, 2.20 and 2.38 Å; nearest metal Zn at 3.04 Å", "moved_from_there_Å": 0.28, "initial-state_shift_in_r²SCAN_eV": 0.24, "of_which_the_change_from_the_perfect_film_eV": 0.08, "shift_with_the_hole_eV": {"r²SCAN": 0.09, "LAK": 0.07, "HSE06": 0.06}}], "other_atoms_within_4_Å": {"columns": "the atom (and its neighbours), its distance from the defect in Å, its initial-state shift in r²SCAN, and the change in that from the perfect film, in eV", "rows": ["Ga 50 (4 O) 2.37 0.28 0.02", "O 108 (In2GaZn, was InGaZn) 2.49 -0.20 -0.30", "O 151 (InGa2) 2.56 0.06 -0.01", "O 153 (In3Zn) 2.89 0.15 0.04", "Ga 39 (5 O) 2.93 -0.24 0.00", "In 19 (5 O, was 6 O) 2.94 0.04 -0.06", "Zn 60 (4 O) 2.96 0.19 0.07", "O 141 (In2Ga) 2.98 -0.85 -0.05", "O 83 (In2Ga) 3.06 0.32 -0.03", "O 111 (In2Ga) 3.13 -0.82 -0.07", "Ga 38 (5 O) 3.31 -0.40 0.04", "O 91 (In2Ga) 3.33 -0.86 0.06", "In 0 (6 O) 3.47 -0.11 -0.02", "O 156 (In3Ga) 3.59 -0.56 0.07", "O 163 (In2Ga2) 3.60 -0.19 -0.01", "O 85 (In2Ga2) 3.62 0.17 -0.18", "O 131 (In3) 3.80 -0.18 0.00"]}, "initial-state_shifts_in_r²SCAN_of_the_cell's_102_O": {"mean_change_from_the_perfect_film_of_the_12_within_4_Å_eV": -0.07, "greatest_eV": {"here": 0.68, "at_the_same_sites_in_the_perfect_film": 0.69}, "number_over_+0.8_eV": {"here": 0, "at_the_same_sites_in_the_perfect_film": 0}}, "rough_addition_to_the_shifts_beside_the_defect_if_it_were_alone,_with_no_background_or_free_carriers,_as_a_point_charge_in_the_film's_calculated_static_permittivity_eV": -0.18, "mean_seconds_for_one_hole_on_16_vCPUs,_with_the_last_two_starting_from_r²SCAN's_orbitals": {"the start in PBEsol": 240, "r²SCAN": 328, "LAK": 408, "HSE06": 2960}, "run_times": ["r²SCAN ground state, with core levels and field gradients, in VASP, 2 runs (174 to 175 atoms): 715 to 1,096 s each on 16 vCPUs (AMD EPYC, Intel Xeon).", "single points with a core hole in r²SCAN, then LAK, then HSE06, in VASP, 2 runs (175 atoms): 3,489 to 4,388 s each on 16 vCPUs (AMD EPYC).", "LAK ground state, with core levels and field gradients, in VASP (175 atoms): 812 s on 16 vCPUs (AMD EPYC).", "HSE06 ground state, with core levels and field gradients, in VASP (175 atoms): 2,599 s on 16 vCPUs (Intel Xeon)."]}